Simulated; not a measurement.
{"material": "ScSi on AlN(10-10)", "family": "contacts to nitride semiconductors", "design": {"semiconductor": "AlN", "face": "(10-10)", "contact": "ScSi"}, "name": "ScSi on AlN(10-10)", "semiconductor": "AlN", "semiconductor_face": "(10-10)", "contact": "ScSi", "contact_structure": "CrB type", "contact_space_group": "Cmcm", "spin": "none, so any magnetic order is left out", "terminating_element": null, "segregated_element": null, "method": "Periodic cells of alternating semiconductor and contact, each with two interfaces and its own orientation of the contact, which takes the strain. The learned potential PET-MAD chose each cell's endings and arrangement. Our DFT code then relaxed all but the semiconductor's middle in r²SCAN (PAW, 480 eV). A barrier joins r²SCAN's Fermi level to the bulk's HSE06 band edges through the electrostatic potential in that middle, with spin–orbit coupling in the valence edge. It and the interface energy are means of the cell's two interfaces. The interface energy is against the bulk semiconductor and the strained contact, whose strain energy is the learned potential's, at the chemical potentials given, which are in the middle of any range that is left free, and against the pure element for any added atoms. That with no reservoir has each cell at the potentials that favour it least, of those that the two crystals allow. A relaxation has settled once its forces are under 0.12 eV/Å and the next step promises under 0.03 eV, or once they are under 0.35 eV/Å and two steps have gained under 0.03 eV.", "check_against_measurements": {"summary": "This method failed its comparison with measurements on such contacts. Against published electron barriers of 13 contacts on GaN and AlN, it was 1.16 eV off (root mean square), though studies of n-type and p-type layers differ by more than that among themselves. Within one study, the difference between two contacts was 1.00 eV off, which is worse than the 0.42 eV of predicting none. AlGaN₂, BN, most compounds and interface energies are unchecked. That comparison came before the search was made to favour stoichiometric faces, and a rerun of most of its cases was still worse than predicting none. The calculated gaps of GaN and AlN are 3.15 and 5.61 eV, against a measured 3.43 (Liu et al., MRS Proceedings) and 6.02 (Physical Review B 82, 075208, 2010). So these values are this method's, and aren't known to be a real contact's.", "properties": {}}, "notes": ["with one cell, the barrier is that of the arrangement found, and another search could give a different one", "every interface is clean and at 0 K; the search lets the outer 3 to 4 Å of each crystal mix, which for a reactive metal can take up most or all of the contact, as that may be only 11 Å thick", "the search is short and can miss the lowest arrangement, and the barriers have no image lowering or band bending", "the k-mesh is shifted to leave out the zone's centre, so states at a band's very edge aren't sampled; a negative barrier means that the Fermi level lies in the band, and its size is rough", "VASP supplied the band edges' small steps from the k-mesh to the true extrema, and the spin–orbit shift", "in choosing the cells, any more or less N than a stoichiometric face has was priced at whichever end of the semiconductor's range of chemical potentials favours it least"], "electron_barrier_eV": 2.79, "hole_barrier_eV": 2.82, "hse06_band_gap_eV": 5.61, "interface_energy_J_per_m2": 1.39, "interface_energy_with_no_reservoir_J_per_m2": 1.72, "values_are": "means over the cells", "cells_without_a_result": 0, "barrier_standard_error_eV": 0.27, "barrier_standard_error_is": "from the 0.27 eV by which such a contact's cells usually scatter", "chemical_potentials_against_the_elements_eV": {"Al": -1.63, "N": -1.63, "Sc": -0.89, "Si": -0.89}, "cells": [{"contact_face": "(001)", "contact_strains_percent": [3.8, 0.6], "area_angstrom2": 61.8, "formula": "Al71N72Sc25Si24", "electron_barrier_eV": 2.79, "hole_barrier_eV": 2.82, "interface_energy_J_per_m2": 1.39, "rough_electron_barriers_at_the_semiconductors_upper_and_lower_faces_from_the_field_in_its_middle_eV": [2.93, 2.65], "k_mesh": [4, 4, 1], "largest_force_eV_per_angstrom": 0.098, "relaxation_settled": true, "thickest_mixed_layer_angstrom": 0.0, "contact_atoms": 49, "contact_atoms_over_3.6_angstrom_from_the_semiconductors": 36, "structure_from_the_learned_potential": {"lattice_angstrom": [[6.212, 4.974, 0.0], [-6.212, 4.974, 0.0], [4.129, 0.54, 39.527]], "species": ["Sc", "Sc", "Sc", "Si", "Si", "Si", "Si", "Si", "Si", "Sc", "Sc", "Sc", "N", "N", "N", "N", "Al", "Al", "Al", "Al", "Al", "Al", "Al", "N", "N", "N", "N", "Al", "N", "N", "N", "Al", "Al", "Al", "Al", "N", "N", "N", "Al", "Al", "N", "N", "Al", "Al", "Al", "N", "Al", "N", "Al", "N", "Al", "N", "Al", "N", "Al", "N", "Al", "N", "Al", "N", "Al", "N", "Al", "N", "Al", "N", "Al", "N", "Al", "N", "Al", "N", "Al", "N", "Al", "N", "Al", "N", "Al", "N", "Al", "N", "Al", "N", "Al", "N", "Al", "N", "Al", "N", "Al", "N", "Al", "N", "Al", "N", "Al", "N", "Al", "N", "Al", "N", "Al", "N", "Al", "N", "Al", "N", "Al", "N", "Al", "N", "Al", "N", "Al", "N", "Al", "N", "Al", "N", "Al", "N", "Al", "N", "Al", "Al", "Al", "N", "N", "N", "Al", "N", "N", "N", "Al", "Al", "Al", "Al", "N", "N", "N", "Al", "N", "Al", "N", "N", "Al", "Al", "Al", "Al", "Al", "N", "N", "N", "N", "Sc", "Sc", "Sc", "Sc", "Si", "Si", "Si", "Si", "Si", "Si", "Sc", "Sc", "Sc", "Sc", "Sc", "Sc", "Si", "Si", "Si", "Si", "Si", "Si", "Sc", "Sc", "Sc", "Sc", "Sc", "Sc", "Si", "Si", "Si", "Si", "Si", "Si", "Sc", "Sc", "Sc"], "cartesian_positions_angstrom": [[-1.556, 4.92, -15.28], [2.604, 4.923, -15.242], [-5.715, 4.923, -15.24], [2.621, 2.165, -15.186], [-1.553, 2.132, -15.2], [0.482, 7.14, -15.186], [-3.644, 5.498, -13.545], [0.528, 5.497, -13.548], [4.656, 5.558, -13.397], [2.65, 7.673, -13.285], [0.458, 2.699, -13.284], [-1.554, 7.641, -12.984], [-0.086, 8.054, -11.263], [3.188, 3.08, -11.262], [-3.147, 3.084, -11.248], [0.038, 3.085, -11.247], [-0.047, 9.934, -11.208], [3.149, 4.96, -11.208], [-3.129, 4.979, -11.172], [0.021, 4.979, -11.171], [-1.554, 2.498, -10.375], [1.501, 7.476, -10.35], [1.602, 2.501, -10.349], [1.587, 5.57, -10.332], [-4.696, 5.57, -10.332], [-1.555, 5.574, -10.331], [4.657, 5.581, -10.271], [-1.554, 7.482, -10.218], [-1.554, 3.08, -8.565], [1.536, 8.053, -8.554], [1.568, 3.08, -8.553], [1.569, 4.978, -8.506], [-4.676, 4.977, -8.506], [-1.554, 4.964, -8.5], [4.658, 4.992, -8.472], [-1.554, 8.063, -8.473], [-3.111, 5.566, -7.637], [0.003, 5.566, -7.637], [3.103, 7.475, -7.639], [0.001, 2.502, -7.638], [0.002, 0.605, -7.615], [3.101, 5.578, -7.615], [0.01, 7.465, -7.602], [-3.117, 7.465, -7.602], [0.002, 4.983, -5.821], [0.0, 3.087, -5.847], [-3.107, 4.983, -5.821], [-3.106, 3.087, -5.848], [3.105, 4.989, -5.814], [3.102, 3.088, -5.83], [0.002, 0.015, -5.814], [0.003, 8.062, -5.83], [-1.553, 2.501, -4.931], [4.659, 5.576, -4.931], [1.553, 7.475, -4.931], [1.553, 5.576, -4.931], [1.553, 2.501, -4.931], [-4.659, 5.576, -4.931], [-1.553, 7.475, -4.931], [-1.553, 5.576, -4.931], [1.553, 4.988, -3.138], [1.553, 3.089, -3.138], [-1.553, 4.988, -3.138], [-1.553, 3.089, -3.138], [4.659, 4.988, -3.138], [-1.553, 8.062, -3.138], [-4.659, 4.988, -3.138], [1.553, 8.062, -3.138], [0.0, 2.501, -2.242], [0.0, 0.602, -2.242], [-3.106, 2.501, -2.242], [3.106, 5.576, -2.242], [3.106, 2.501, -2.242], [-3.106, 5.576, -2.242], [0.0, 7.475, -2.242], [0.0, 5.576, -2.242], [3.106, 4.988, -0.448], [3.106, 3.089, -0.448], [0.0, 4.988, -0.448], [0.0, 3.089, -0.448], [0.0, 0.014, -0.448], [0.0, 8.062, -0.448], [-3.106, 4.988, -0.448], [-3.106, 3.089, -0.448], [1.553, 2.501, 0.448], [-4.659, 5.576, 0.448], [-1.553, 2.501, 0.448], [4.659, 5.576, 0.448], [-1.553, 7.475, 0.448], [-1.553, 5.576, 0.448], [1.553, 7.475, 0.448], [1.553, 5.576, 0.448], [4.659, 4.988, 2.242], [-1.553, 8.062, 2.242], [1.553, 4.988, 2.242], [1.553, 3.089, 2.242], [-4.659, 4.988, 2.242], [1.553, 8.062, 2.242], [-1.553, 4.988, 2.242], [-1.553, 3.089, 2.242], [3.106, 2.501, 3.138], [-3.106, 5.576, 3.138], [0.0, 2.501, 3.138], [0.0, 0.602, 3.138], [0.0, 7.475, 3.138], [0.0, 5.576, 3.138], [-3.106, 2.501, 3.138], [3.106, 5.576, 3.138], [0.0, 0.014, 4.931], [0.0, 8.062, 4.931], [3.106, 4.988, 4.931], [3.106, 3.089, 4.931], [-3.106, 4.988, 4.931], [-3.106, 3.089, 4.931], [0.0, 4.988, 4.931], [0.0, 3.089, 4.931], [-1.553, 7.47, 5.815], [-1.553, 5.571, 5.854], [1.551, 2.5, 5.817], [-4.654, 5.575, 5.838], [1.556, 7.473, 5.817], [1.548, 5.575, 5.839], [-1.553, 2.507, 5.826], [4.658, 5.581, 5.826], [4.66, 4.992, 7.6], [1.546, 4.984, 7.625], [-4.65, 4.985, 7.624], [1.553, 3.087, 7.614], [1.555, 8.06, 7.614], [-1.552, 8.058, 7.613], [-1.552, 4.986, 7.654], [-1.552, 3.096, 7.636], [-0.002, 0.628, 8.498], [3.109, 5.601, 8.501], [0.001, 7.445, 8.483], [-3.105, 7.446, 8.484], [3.105, 7.499, 8.513], [0.004, 2.525, 8.513], [0.004, 5.549, 8.588], [-3.109, 5.549, 8.588], [0.079, 8.085, 10.228], [0.016, 9.951, 10.242], [3.031, 3.113, 10.23], [3.096, 4.978, 10.245], [-3.085, 3.084, 10.369], [-0.019, 3.085, 10.369], [-0.011, 5.009, 10.43], [-3.092, 5.008, 10.43], [1.572, 2.479, 11.144], [1.537, 7.453, 11.145], [-1.552, 2.354, 11.198], [4.663, 5.391, 11.246], [-4.738, 5.57, 11.269], [1.634, 5.571, 11.27], [-1.552, 5.612, 11.368], [-1.55, 7.826, 11.477], [0.51, 0.571, 13.193], [2.573, 5.546, 13.204], [-1.558, 5.462, 13.423], [2.574, 2.748, 13.538], [0.527, 7.724, 13.54], [-1.559, 2.731, 13.631], [-3.675, 6.082, 15.234], [0.55, 6.082, 15.236], [4.651, 6.06, 15.266], [-1.559, 8.271, 15.291], [0.521, 3.307, 15.336], [-3.642, 3.308, 15.338], [2.579, 5.48, 17.115], [0.506, 0.505, 17.115], [-1.564, 5.489, 17.092], [2.582, 2.695, 17.098], [0.506, 7.669, 17.1], [-1.561, 2.688, 17.099], [-3.631, 6.07, 18.892], [0.504, 6.068, 18.892], [4.649, 6.068, 18.9], [-3.633, 3.293, 18.892], [0.513, 3.293, 18.894], [-1.564, 8.263, 18.893], [2.574, 5.473, 20.698], [0.506, 0.503, 20.695], [-1.565, 5.476, 20.692], [2.579, 2.699, 20.699], [0.503, 7.674, 20.69], [-1.56, 2.702, 20.692], [-3.635, 6.06, 22.479], [0.498, 6.084, 22.492], [4.652, 6.085, 22.493], [-3.634, 3.291, 22.467], [0.504, 3.283, 22.491], [-1.56, 8.257, 22.491]]}, "structure_relaxed_in_r2scan": {"lattice_angstrom": [[6.212, 4.974, 0.0], [-6.212, 4.974, 0.0], [4.134, 0.617, 39.555]], "species": ["Sc", "Sc", "Sc", "Si", "Si", "Si", "Si", "Si", "Si", "Sc", "Sc", "Sc", "N", "N", "N", "N", "Al", "Al", "Al", "Al", "Al", "Al", "Al", "N", "N", "N", "N", "Al", "N", "N", "N", "Al", "Al", "Al", "Al", "N", "N", "N", "Al", "Al", "N", "N", "Al", "Al", "Al", "N", "Al", "N", "Al", "N", "Al", "N", "Al", "N", "Al", "N", "Al", "N", "Al", "N", "Al", "N", "Al", "N", "Al", "N", "Al", "N", "Al", "N", "Al", "N", "Al", "N", "Al", "N", "Al", "N", "Al", "N", "Al", "N", "Al", "N", "Al", "N", "Al", "N", "Al", "N", "Al", "N", "Al", "N", "Al", "N", "Al", "N", "Al", "N", "Al", "N", "Al", "N", "Al", "N", "Al", "N", "Al", "N", "Al", "N", "Al", "N", "Al", "N", "Al", "N", "Al", "N", "Al", "N", "Al", "N", "Al", "Al", "Al", "N", "N", "N", "Al", "N", "N", "N", "Al", "Al", "Al", "Al", "N", "N", "N", "Al", "N", "Al", "N", "N", "Al", "Al", "Al", "Al", "Al", "N", "N", "N", "N", "Sc", "Sc", "Sc", "Sc", "Si", "Si", "Si", "Si", "Si", "Si", "Sc", "Sc", "Sc", "Sc", "Sc", "Sc", "Si", "Si", "Si", "Si", "Si", "Si", "Sc", "Sc", "Sc", "Sc", "Sc", "Sc", "Si", "Si", "Si", "Si", "Si", "Si", "Sc", "Sc", "Sc"], "cartesian_positions_angstrom": [[-1.554, 4.926, -15.285], [2.608, 4.919, -15.258], [-5.716, 4.918, -15.257], [2.62, 2.185, -15.17], [-1.553, 2.136, -15.178], [0.482, 7.16, -15.171], [-3.638, 5.473, -13.543], [0.53, 5.472, -13.544], [4.658, 5.526, -13.376], [2.656, 7.652, -13.283], [0.447, 2.676, -13.281], [-1.553, 7.657, -13.012], [-0.084, 8.074, -11.235], [3.189, 3.101, -11.235], [-3.147, 3.093, -11.235], [0.04, 3.093, -11.235], [-0.058, 9.943, -11.204], [3.164, 4.97, -11.204], [-3.136, 4.982, -11.193], [0.03, 4.982, -11.193], [-1.554, 2.506, -10.386], [1.5, 7.486, -10.362], [1.606, 2.512, -10.362], [1.588, 5.582, -10.323], [-4.695, 5.581, -10.323], [-1.553, 5.578, -10.335], [4.658, 5.598, -10.243], [-1.553, 7.488, -10.23], [-1.553, 3.089, -8.552], [1.538, 8.06, -8.54], [1.567, 3.087, -8.539], [1.569, 4.985, -8.524], [-4.675, 4.985, -8.524], [-1.553, 4.973, -8.525], [4.659, 4.997, -8.479], [-1.553, 8.067, -8.462], [-3.11, 5.57, -7.634], [0.003, 5.57, -7.634], [3.104, 7.48, -7.647], [0.001, 2.506, -7.647], [0.005, 0.608, -7.606], [3.1, 5.582, -7.606], [0.01, 7.47, -7.61], [-3.116, 7.47, -7.61], [0.001, 4.985, -5.833], [0.0, 3.088, -5.838], [-3.107, 4.985, -5.833], [-3.106, 3.088, -5.838], [3.104, 4.989, -5.823], [3.103, 3.088, -5.82], [0.002, 0.016, -5.823], [0.003, 8.062, -5.82], [-1.553, 2.501, -4.931], [4.659, 5.576, -4.931], [1.553, 7.475, -4.931], [1.553, 5.576, -4.931], [1.553, 2.501, -4.931], [-4.659, 5.576, -4.931], [-1.553, 7.475, -4.931], [-1.553, 5.576, -4.931], [1.553, 4.988, -3.138], [1.553, 3.089, -3.138], [-1.553, 4.988, -3.138], [-1.553, 3.089, -3.138], [4.659, 4.988, -3.138], [-1.553, 8.062, -3.138], [-4.659, 4.988, -3.138], [1.553, 8.062, -3.138], [0.0, 2.501, -2.242], [0.0, 0.602, -2.242], [-3.106, 2.501, -2.242], [3.106, 5.576, -2.242], [3.106, 2.501, -2.242], [-3.106, 5.576, -2.242], [0.0, 7.475, -2.242], [0.0, 5.576, -2.242], [3.106, 4.988, -0.448], [3.106, 3.089, -0.448], [0.0, 4.988, -0.448], [0.0, 3.089, -0.448], [0.0, 0.014, -0.448], [0.0, 8.062, -0.448], [-3.106, 4.988, -0.448], [-3.106, 3.089, -0.448], [1.553, 2.501, 0.448], [-4.659, 5.576, 0.448], [-1.553, 2.501, 0.448], [4.659, 5.576, 0.448], [-1.553, 7.475, 0.448], [-1.553, 5.576, 0.448], [1.553, 7.475, 0.448], [1.553, 5.576, 0.448], [4.659, 4.988, 2.242], [-1.553, 8.062, 2.242], [1.553, 4.988, 2.242], [1.553, 3.089, 2.242], [-4.659, 4.988, 2.242], [1.553, 8.062, 2.242], [-1.553, 4.988, 2.242], [-1.553, 3.089, 2.242], [3.106, 2.501, 3.138], [-3.106, 5.576, 3.138], [0.0, 2.501, 3.138], [0.0, 0.602, 3.138], [0.0, 7.475, 3.138], [0.0, 5.576, 3.138], [-3.106, 2.501, 3.138], [3.106, 5.576, 3.138], [0.0, 0.014, 4.931], [0.0, 8.062, 4.931], [3.106, 4.988, 4.931], [3.106, 3.089, 4.931], [-3.106, 4.988, 4.931], [-3.106, 3.089, 4.931], [0.0, 4.988, 4.931], [0.0, 3.089, 4.931], [-1.553, 7.469, 5.824], [-1.553, 5.569, 5.844], [1.55, 2.498, 5.826], [-4.654, 5.574, 5.828], [1.556, 7.472, 5.826], [1.548, 5.574, 5.828], [-1.553, 2.505, 5.837], [4.659, 5.579, 5.818], [4.658, 4.991, 7.609], [1.545, 4.984, 7.63], [-4.651, 4.984, 7.629], [1.55, 3.086, 7.607], [1.556, 8.06, 7.607], [-1.553, 8.057, 7.608], [-1.553, 4.984, 7.66], [-1.553, 3.093, 7.635], [-0.0, 0.628, 8.485], [3.106, 5.601, 8.486], [0.001, 7.443, 8.492], [-3.107, 7.444, 8.492], [3.101, 7.498, 8.532], [0.004, 2.525, 8.531], [0.003, 5.548, 8.573], [-3.109, 5.548, 8.573], [0.084, 8.084, 10.215], [0.022, 9.947, 10.243], [3.021, 3.111, 10.216], [3.084, 4.975, 10.247], [-3.088, 3.08, 10.369], [-0.02, 3.08, 10.369], [-0.012, 5.007, 10.442], [-3.096, 5.007, 10.441], [1.58, 2.477, 11.164], [1.525, 7.451, 11.165], [-1.554, 2.334, 11.203], [4.661, 5.383, 11.196], [-4.736, 5.57, 11.249], [1.628, 5.572, 11.251], [-1.554, 5.628, 11.348], [-1.553, 7.834, 11.465], [0.562, 0.597, 13.205], [2.524, 5.569, 13.215], [-1.559, 5.489, 13.412], [2.564, 2.782, 13.526], [0.531, 7.756, 13.528], [-1.561, 2.755, 13.606], [-3.663, 6.077, 15.231], [0.539, 6.075, 15.236], [4.652, 6.046, 15.247], [-1.56, 8.271, 15.305], [0.521, 3.304, 15.344], [-3.642, 3.303, 15.346], [2.58, 5.508, 17.128], [0.511, 0.534, 17.131], [-1.561, 5.514, 17.109], [2.584, 2.7, 17.108], [0.504, 7.676, 17.108], [-1.559, 2.685, 17.1], [-3.629, 6.089, 18.921], [0.508, 6.088, 18.924], [4.65, 6.085, 18.931], [-3.633, 3.27, 18.876], [0.513, 3.274, 18.89], [-1.563, 8.245, 18.885], [2.577, 5.564, 20.744], [0.511, 0.593, 20.743], [-1.56, 5.564, 20.735], [2.58, 2.749, 20.703], [0.507, 7.723, 20.692], [-1.559, 2.751, 20.691], [-3.63, 6.122, 22.506], [0.502, 6.159, 22.521], [4.656, 6.159, 22.522], [-3.632, 3.337, 22.491], [0.511, 3.328, 22.505], [-1.562, 8.301, 22.503]]}}], "notes_on_the_results": {"notes": ["in cell 1 one or more of the contact's atoms have at least four N neighbours, as in their nitride, which the mixed layer's thickness can miss; the barrier is that of this reacted interface", "the search could add or remove atoms at the chemical potentials given, as if from a reservoir, and the interface energy includes what that gained; had the two crystals been their only source, with pure elements left over, the same cells would give 1.72 J/m², or less if those elements reacted in turn"]}, "run_times": ["structure search with the learned potential PET-MAD (192 atoms): 972 s on 16 vCPUs (AMD EPYC).", "r²SCAN relaxation in our DFT code (192 atoms): 193 s on 16 vCPUs (AMD EPYC).", "r²SCAN single point in our DFT code (192 atoms): 558 s on 16 vCPUs (AMD EPYC)."]}